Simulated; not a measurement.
{"formula": "Ni2CrSnO6", "space_group": "R3", "property": "electric field gradients and quadrupole couplings", "method": {"name": "r²SCAN+U (U = 2.4 eV on Ni and 1 eV on Cr)", "program": "our DFT code", "known_error": "In our tests on 74 crystals, none a known magnet or with a U, 83 quadrupole couplings lay typically 10% from the measured ones, but small ones can be far off, and in four salts with nearly degenerate d orbitals Fe's Mössbauer splittings were mostly 1.6 to 3 times too large."}, "notes": ["The gradients are for atoms at rest. Vzz is the tensor's principal value of largest size. A coupling is the size of eQVzz/h, for the isotope's tabulated quadrupole moment Q (Stone, IAEA, INDC(NDS)-0833, 2021). A site's number counts its element's sites in the structure's order.", "Spin–orbit coupling is left out, which can move the gradients at and beside Sn. In our tests it moved some heavy elements' by next to nothing, and Bi's in Bi₂Se₃ by over half.", "The gradients are those of the magnetic state, whose order, uneven filling of the orbitals or slight distortion can give a site a gradient or an asymmetry that the structure's symmetry forbids. Where it makes a site's atoms differ, the largest is given. An NQR line leaves out the hyperfine field of that order, which would split it.", "The remaining notes are on the crystal's structure and ground state.", "r²SCAN+U can choose the wrong magnetic order, or give one to a crystal that really has none."], "caution": "Some of these results are doubtful; see the notes after them.", "structure": {"cell": {"a": 5.084, "c": 13.726}, "sites": [["Ni", "3a", 0, 0, 0], ["Ni", "3a", 0, 0, 0.4979], ["Cr", "3a", 0, 0, 0.6976], ["Sn", "3a", 0, 0, 0.2021], ["O", "9b", -0.0088, 0.6862, 0.0975], ["O", "9b", 0.0047, 0.299, 0.6006]], "relaxed_in": "r²SCAN+U (U = 2.4 eV on Ni and 1 eV on Cr)", "starting_structure": "a calculated one from the Alexandria database"}, "values": {"sites": {"Ni1": {"Vzz_1e21_V_per_m2": -0.17, "asymmetry": 0.0, "isotope": "61Ni", "quadrupole_coupling_size_MHz": 0.677, "highest_NQR_line_MHz": 0.339}, "Ni2": {"Vzz_1e21_V_per_m2": -0.26, "asymmetry": 0.0, "isotope": "61Ni", "quadrupole_coupling_size_MHz": 1.03, "highest_NQR_line_MHz": 0.513}, "Cr": {"Vzz_1e21_V_per_m2": 0.34, "asymmetry": 0.0, "isotope": "53Cr", "quadrupole_coupling_size_MHz": 1.25, "highest_NQR_line_MHz": 0.625}, "Sn": {"Vzz_1e21_V_per_m2": 3.06, "asymmetry": 0.0}, "O1": {"Vzz_1e21_V_per_m2": -5.44, "asymmetry": 0.36, "Vzz_axis": "at 70° to its shortest bond (to Cr)", "isotope": "17O", "quadrupole_coupling_size_MHz": 3.37, "highest_NQR_line_MHz": 0.986}, "O2": {"Vzz_1e21_V_per_m2": -5.77, "asymmetry": 0.6, "Vzz_axis": "at 75° to its shortest bond (to Ni)", "isotope": "17O", "quadrupole_coupling_size_MHz": 3.57, "highest_NQR_line_MHz": 1.01}}}, "ground_state": {"method": "r²SCAN+U", "program": "our DFT code", "energy_above_hull_meV_per_atom": 71, "magnetic_order": "ferromagnetic"}, "notes_on_the_results": {"notes": ["By Löwdin's projections, O1's p orbital along the axis of Vzz holds 1.78 electrons, and the two across it 1.65 each on average; O2's p orbital along the axis of Vzz holds 1.79 electrons, and the two across it 1.66 each on average. These counts move charge from anions to cations, so they compare only between sites with like neighbours, and to about 0.03 electron. In our tests an imbalance of under 0.2 electron followed the gradient poorly.", "The gradient at Ni1 and Ni2 is less sure than the known error says. In our repeats of gradients over 0.3 × 10²¹ V/m² that passed our other checks, our DFT code's and VASP's sizes differed by over a quarter at 17 of 48 sites of Ni and 12 of 44 of Ir, against 4% of all others.", "At Ni1, Ni2, Cr and Sn, a coarser mesh of k-points may change the gradient by up to a quarter, or by 0.04 × 10²¹ V/m² where it is small.", "The remaining notes are on the crystal's structure and ground state.", "The gap depends on the magnetic order: on the k-points of the final runs in r²SCAN+U, an order with opposed spins at +15.7 meV per Ni or Cr atom has a gap of about 0.3 eV, where the given order has none.", "The electrons with a U may settle in several states, and this is the lowest that a search found in this cell.", "The crystal comes out as a metal with its U, which suits insulators: a U favours moments, and an order of charges or orbitals that would open a gap can be missed."]}, "run_times": {"this_property": ["Our DFT code, r²SCAN+U single point with electric field gradients, 2 runs (10 atoms, spin-polarised): 97 s (2,000 k-points) and 3.2 min (16×16×16 k-mesh) on 16 vCPUs (AMD EPYC).", "Our DFT code, r²SCAN+U single point (10 atoms, 10×10×10 k-mesh, spin-polarised): 62 s on 16 vCPUs (AMD EPYC).", "Together these used 93 vCPU-minutes."]}}